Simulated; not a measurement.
{"formula": "MgS", "space_group": "F-43m", "property": "an insulator's gap by self-consistent GW, with excitons in the screening", "method": {"name": "QSGW with the vertex, starting from the crystal as relaxed in r²SCAN", "program": "VASP 6.6.1; our DFT code", "as_run": ["QSGW with the vertex, by VASP on top of our DFT code's G₀W₀, on the structure that r²SCAN relaxed in our DFT code, without spin–orbit coupling or phonons. Starting from HSE06, the levels and orbitals are iterated in both G and the screening, first plainly and then with the attraction between electrons and holes in the screening."], "by_quantity": ["band gap, least direct gap: QSGW with the vertex"], "in_general": "Quasiparticle self-consistent GW, with a vertex that adds the attraction between electrons and holes to its screening, and so removes most of plain QSGW's excess. A like method missed measured gaps by 0.3 eV on average over 101 crystals (Großmann and colleagues, 2025). Spin–orbit coupling and phonons, which both narrow gaps, are left out. Our DFT code calculates the first step and VASP the further cycles. Our own scripts extrapolate the first step in plane waves and k-points, add the cycles' change, corrected for their coarse mesh, and interpolate onto denser bands.", "caveats": ["The vertex's step is from 27 k-points, with 4 filled bands and 57 empty ones. The numerical error is about ±0.15 eV, its largest part from the vertex's bands and cycles."]}, "notes": ["QSGW with the vertex, by VASP on top of our DFT code's G₀W₀, on the structure that r²SCAN relaxed in our DFT code, without spin–orbit coupling or phonons. Starting from HSE06, the levels and orbitals are iterated in both G and the screening, first plainly and then with the attraction between electrons and holes in the screening.", "The attraction between electrons and holes makes the electrons screen more strongly, and that is what narrows the gap."], "values": {"band_gap_by_QSGW_with_the_vertex_in_eV": 5.58, "least_direct_gap_by_QSGW_with_the_vertex_in_eV": 5.58}, "structure": {"cell": {"a": 5.663}, "sites": [["Mg", "4a", 0, 0, 0], ["S", "4c", 0.25, 0.25, 0.25]], "relaxed_in": "r²SCAN", "starting_structure": "a calculated one from the Open Quantum Materials Database"}, "notes_on_the_results": {"notes": ["Band gap by QSGW with the vertex: 5.58 eV, direct, at Γ.", "Between the two edge states HSE06 gives a gap of 4.53 eV, one step of GW from it gives 5.71, QSGW gives 6.26 and QSGW with the vertex gives 5.58."], "on_the_method": {"uncertainty_of_the_calculation": {"band gap": "0.15 eV"}}}, "run_times": {"this_calculation": ["Our DFT code, G₀W₀@HSE06 quasiparticle energies with their ground state, 2 runs (2 atoms, 111 bands, 100 eV screening cutoff): 8 s (4×4×4 k-mesh) and 9 s (128 k-points) on 4 vCPUs (AMD EPYC).", "Our DFT code, G₀W₀@r²SCAN quasiparticle energies with their ground state, 4 runs (2 atoms, 2×2×2 k-mesh): from 4 s (111 bands, 100 eV screening cutoff) to 23 s (1,523 bands, 600 eV screening cutoff) on 4 vCPUs (Intel Xeon), summing to 43 s.", "Our DFT code, r²SCAN single point with band energies, 2 runs (2 atoms, 6×6×6 k-mesh): 4 s (bands at 3 k-points) and 5 s (bands at 9 k-points) on 4 vCPUs (Intel Xeon)."]}}